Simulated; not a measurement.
{"formula": "Co2SiO4", "space_group": "Pnma", "property": "sound speeds, the Debye temperature, and rough estimates of the thermal conductivity", "method": {"name": "Christoffel's equation for sound, starting from the crystal as relaxed in optB88-vdW", "program": "VASP 6.6.1", "in_general": "The elastic constants, from strained cells in the ground state's own method, give the speeds and the Debye temperature. Cahill's model gives the conductivity of a glass, and Slack's formula a rough one for the crystal, with no scattering calculated and the anharmonicity guessed from Poisson's ratio. In our test on 51 measured crystals, with r²SCAN's elastic constants, Slack's was typically off by a factor of 2.6, either way. The ground state's own program gives the stresses. Our own scripts fit the elastic constants to them, and apply the published formulas."}, "structure": {"cell": {"a": 10.114, "b": 5.963, "c": 4.848}, "sites": [["Co", "4a", 0, 0, 0], ["Co", "4c", 0.2286, 0.25, 0.4947], ["Si", "4c", 0.4061, 0.25, 0.9279], ["O", "4c", 0.0578, 0.25, 0.7117], ["O", "4c", 0.4071, 0.25, 0.2663], ["O", "8d", 0.163, 0.5295, 0.2785]], "relaxed_in": "optB88-vdW", "starting_structure": "a measured one from the Crystallography Open Database"}, "values": {"longitudinal_sound_speed_of_a_polycrystal_in_km/s": null, "shear_sound_speed_of_a_polycrystal_in_km/s": null, "Debye_mean_of_the_sound_speeds_in_km/s": null, "highest_sound_speed_in_any_direction_in_km/s": null, "lowest_sound_speed_in_any_direction_in_km/s": null, "acoustic_impedance_of_a_polycrystal_in_MRayl": null, "Debye_temperature_from_the_elastic_constants_in_K": null, "least_lattice_thermal_conductivity_at_300_K_by_Cahill's_model_in_W/(m_K)": null, "lattice_thermal_conductivity_at_300_K_by_Slack's_formula_in_W/(m_K)": null}, "notes_on_the_results": {"notes": ["Sound, from the elastic constants by VASP's optB88-vdW: not settled, since a strained cell's calculation failed."]}, "run_times": {"this_calculation": ["The learned potential PET-OMat, finite-difference Hessian to precondition DFT's relaxation, 3 runs (28 atoms): 12 to 14 s each on 4 vCPUs (Intel Xeon), summing to 39 s.", "VASP, optB88-vdW relaxation in a fixed cell for the elastic constants, 2 runs (28 atoms, 720 k-points, spin-polarised): 6.0 h (5 steps) and 7.0 h (8 steps) on 32 vCPUs.", "VASP, optB88-vdW relaxation in a fixed cell for the elastic constants, unfinished (28 atoms, 720 k-points, spin-polarised): 10 h on 32 vCPUs (Intel Xeon).", "Together these used 738 vCPU-hours."]}}